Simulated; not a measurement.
{"formula": "SrHf(PO4)2", "space_group": "C2/c", "property": "relaxed structure and formation energy", "method": {"name": "r²SCAN", "program": "dft", "known_error": "On oxides and halides in our tests, it missed measured formation enthalpies by 0.07 eV per atom and volumes by 1% on average. Its competing phases and elements may have used any of our builds. Put on one zero, their energies agreed within 0.13 meV per atom in nine of ten, but about one magnetic run in fifty ended in another state."}, "notes": ["A learned potential took the relaxation's first steps, and DFT finished it. No distortion of lower symmetry was looked for, except any that an order of spins or orbitals brings, so the crystal may be unstable against one.", "The values with spin–orbit coupling rest on a further run, with no atom moved. All the others leave it out.", "The hull is built from a list of measured and predicted phases of these elements, in the same method. Most of those were relaxed by a learned potential and then loosely by DFT, which in a few left the potential's cell as it was.", "In our tests the cohesive energies of 22 transition metals missed by 0.4 eV per atom on average, and a compound carries its elements' errors in proportion.", "A label such as O1 counts that element's sites, in the structure's order.", "The formation energy is relative to fcc Sr (ferromagnetic in r²SCAN, unlike the real metal; the moments lower that metal by about 8 meV per Sr atom), hcp Hf, black P (measured enthalpies usually start from red P or else from white P, which lies higher) and O₂ molecules.", "The gap in r²SCAN is typically 20 to 30% too narrow, by our tests."], "caution": "Some of these results are doubtful; see the notes after them.", "structure": {"cell": {"a": 16.957, "b": 5.293, "c": 8.345, "beta": 117.28}, "sites": [["Sr", "4e", 0, 0.6737, 0.25], ["Hf", "4c", 0.25, 0.25, 0], ["P", "8f", 0.1373, 0.2358, 0.2508], ["O", "8f", 0.0463, 0.2835, 0.0981], ["O", "8f", 0.1403, 0.0198, 0.8451], ["O", "8f", 0.1602, 0.4532, 0.3913], ["O", "8f", 0.2116, 0.2273, 0.1951]], "relaxed_in": "r²SCAN", "before_relaxation": {"source": "a guess, made by putting other elements into another crystal's structure, and relaxing or resizing it with learned potentials", "space_group": "C2/c", "cell": {"a": 16.979, "b": 5.278, "c": 8.36, "beta": 117.41}, "sites": [["Sr", "4e", 0, 0.6709, 0.25], ["Hf", "4c", 0.25, 0.25, 0], ["P", "8f", 0.1372, 0.2347, 0.25], ["O", "8f", 0.0462, 0.2842, 0.0974], ["O", "8f", 0.1398, 0.0224, 0.843], ["O", "8f", 0.1607, 0.4508, 0.3919], ["O", "8f", 0.2113, 0.2264, 0.194]]}}, "values": {"formation_energy_eV_per_atom": -3.084, "energy_above_hull_meV_per_atom": 4, "cohesive_energy_eV_per_atom": 6.22, "band_gap_eV": 5.7, "gap_is_direct": true, "least_direct_gap_eV": 5.7, "density_g_per_cm3": 4.55, "volume_Å3_per_atom": 13.87, "magnetic_order": "none", "formation_energy_with_spin_orbit_eV_per_atom": -3.083, "band_gap_with_spin_orbit_eV": 5.67, "least_direct_gap_with_spin_orbit_eV": 5.67, "dimensions_of_bonding": 3, "is_polar": false, "nearest_neighbours_Å": {"P–O": 1.51, "Hf–O": 2.01, "Sr–O": 2.65}, "neighbours": {"Sr": "8 O (2 at 2.65, 4 at 2.68 and 2 at 2.72 Å)", "Hf": "6 O (2 at 2.01, 2 at 2.08 and 2 at 2.10 Å) [HfO₆ octahedron, angles 85 to 95°]", "P": "4 O at 1.51 to 1.56 Å", "O1": "1 P at 1.51 Å and 2 Sr at 2.65 and 2.72 Å", "O2 and O3": "1 P at 1.55 to 1.56 Å, 1 Hf at 2.08 to 2.10 Å (P–O–Hf 129 to 140°) and 1 Sr at 2.68 Å", "O4": "1 P at 1.53 Å and 1 Hf at 2.01 Å (P–O–Hf 149°)"}, "shortest_distances_of_other_pairs_Å": {"Sr–Hf": 3.79}, "lowest_mixture_of_other_formulas": [{"formula": "SrHf4(PO4)6", "space_group": "R-3", "share_of_atoms": 0.729, "formation_energy_eV_per_atom": -3.06, "structure_is_by_analogy": true}, {"formula": "Sr3(PO4)2", "space_group": "R-3m", "share_of_atoms": 0.271, "formation_energy_eV_per_atom": -3.162, "structure_is_from": "the Materials Project"}], "energy_above_that_mixture_meV_per_atom": 4}, "notes_on_the_results": {"notes": ["Through its 8 O, Sr shares edges with 2 Sr, 2 Hf and 2 P, and corners with 4 P. Through its 6 O, Hf shares edges with 2 Sr, and corners with 6 P. Through its 4 O, P shares an edge with 1 Sr, and corners with 2 Sr and 3 Hf.", "Learned potentials relaxed some other structures of this formula and put them higher, and DFT didn't calculate them, so one may still be lower. The nearest is in space group C2/m, and is estimated to lie about 5 meV per atom higher.", "The relaxed crystal is itself among the listed phases, one built by analogy with a form of SrTiP₂O₈.", "No moments survive from a start with parallel spins.", "The band gap is direct, at the zone-boundary point k = (1, 0, 0). Here k is in the reciprocal axes of the conventional cell."]}, "run_times": {"relaxation_and_ground_state": ["The learned potential PET-MAD, first guess at the structure, which DFT may not use (24 atoms): 13 s on 4 vCPUs (AMD EPYC).", "r²SCAN single point, 2 runs (24 atoms): 10 s (120 k-points) and 12 s (36 k-points, spin-polarised) on 16 vCPUs (AMD EPYC).", "r²SCAN single point (24 atoms, 24 k-points): 11 s on 4 vCPUs (AMD EPYC).", "r²SCAN relaxation (24 atoms, 36 k-points, 5 steps): 10 s on 16 vCPUs (AMD EPYC).", "r²SCAN single point with band energies (24 atoms, 36 k-points, bands at 66 k-points): 14 s on 16 vCPUs (AMD EPYC).", "r²SCAN single point with band energies (24 atoms, 36 k-points, bands at 5 k-points): 14 s on 4 vCPUs (AMD EPYC).", "r²SCAN+SOC single point with band energies (24 atoms, 24 k-points, bands at 9 k-points): 14 s on 16 vCPUs (AMD EPYC).", "Together these used 19 vCPU-minutes."]}}